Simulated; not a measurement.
{"formula": "BiScO3", "space_group": "C2/c", "property": "Pockels effect", "method": {"name": "the symmetry of the structure as r²SCAN relaxed it, within 0.03 Å", "program": "dft", "known_error": "It is exact for that structure, but the relaxation can lose a weak distortion, and can't find one that the starting structure's symmetry forbids."}, "notes": ["The values leave out spin–orbit coupling.", "The remaining notes are on the crystal's structure and ground state.", "With spin–orbit coupling a gap in r²SCAN is usually too narrow, so it needn't be nearer the real one than the gap without."], "structure": {"cell": {"a": 9.889, "b": 5.833, "c": 10.063, "beta": 108.47}, "sites": [["Bi", "8f", 0.1354, 0.1826, 0.6337], ["Sc", "4c", 0.25, 0.25, 0], ["Sc", "4e", 0, 0.2479, 0.25], ["O", "8f", 0.0809, 0.182, 0.082], ["O", "8f", 0.1474, 0.0317, 0.8344], ["O", "8f", 0.1602, 0.4642, 0.3673]], "relaxed_in": "r²SCAN", "starting_structure": "a calculated one from the Materials Project"}, "values": {"largest_r_pm_per_V": 0.0, "largest_n3r_pm_per_V": 0.0, "largest_n3r_over_the_permittivity_along_the_field_pm_per_V": 0.0}, "ground_state": {"method": "r²SCAN", "program": "dft", "energy_above_hull_meV_per_atom": 25, "magnetic_order": "none"}, "notes_on_the_results": {"notes": ["It is zero, since the crystal has an inversion centre.", "The remaining notes are on the crystal's structure and ground state.", "The crystal's relaxation began in space group Cc with 20 atoms in the primitive cell, and ended within 0.03 Å of the higher symmetry of space group C2/c.", "Without spin–orbit coupling, a wide gap in r²SCAN of an oxide of Bi is typically within about 10% of the measured edge of absorption."]}}